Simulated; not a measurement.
{"formula": "BaSiO3", "space_group": "R-3m", "property": "point defect", "of": {"defect": "interstitial O"}, "method": {"name": "HSE06 supercell at one k-point, with the atoms held where r²SCAN left them after a search in PBEsol, and corrected for its size", "program": "VASP 6.6.1, with our DFT code for the band gap and the permittivities, and pydefect 0.10.1 for the correction"}, "notes": ["Charges from 0 to −2 were calculated, in a supercell of 90 atoms whose images lie 10.8 Å apart. There, at one mean-value k-point, away from Γ, VASP relaxed nine defect structures with PBEsol, and then, with r²SCAN, the best at each charge that the defect held. A relaxation stops, often at its first step in the second functional, once it is predicted to gain under 4 meV more in the first or 8 meV in the second, and that gain is counted. One that runs out of steps may have up to 50 meV left. The size correction (after Kumagai and Oba) uses a static permittivity of 17 to 27 by axis.", "Only its likeliest places were calculated, so a lower one may have been missed. Only the nearest neighbours are listed, so longer bonds may be left out.", "The remaining notes are on the crystal's structure and ground state.", "A real form can lie above another if it is made at high pressure or temperature. DFT can also misrank two forms, as r²SCAN puts rutile above anatase, and hcp Co above bcc.", "The gap in r²SCAN is typically 20 to 30% too narrow, by our tests."], "caution": "Some of these results are doubtful; see the notes after them.", "structure": {"cell": {"a": 5.552, "c": 19.967}, "sites": [["Ba", "3a", 0, 0, 0], ["Ba", "6c", 0, 0, 0.2135], ["Si", "3b", 0, 0, 0.5], ["Si", "6c", 0, 0, 0.3806], ["O", "9e", 0.5, 0, 0], ["O", "18h", 0.1413, 0.8587, 0.5583]], "relaxed_in": "r²SCAN", "starting_structure": "a calculated one from the Materials Project"}, "values": {"host_band_gap_eV": 5.31, "stable_charges": [0, -2], "further_charges_may_be_stable": true, "transition_levels": [{"charges": "0/-2", "above_valence_band_eV": 2.39, "below_conduction_band_eV": 2.92}]}, "ground_state": {"method": "r²SCAN", "program": "our DFT code", "energy_above_hull_meV_per_atom": 256, "magnetic_order": "none"}, "notes_on_the_results": {"notes": ["VASP then ran HSE06 on four of the defect's structures and on the perfect cell, with the atoms held. Those are the states that were stable in r²SCAN or might become so, and the hybrid hasn't tested any other charge. The valence-band top is the perfect cell's highest level, moved by r²SCAN's step from its k-point to the true top, and the gap of 5.3 eV is HSE06's by our DFT code.", "As the Fermi level rises through the gap, the defect's charge goes from 0 to −2. (0/−2) lies 2.39 eV above the valence-band top and 2.92 eV below the conduction-band bottom. It takes more than one electron at once (negative U), and there the charge −1 lies 0.40 eV higher. No positive state was found to be stable in the gap.", "Counting from the valence-band top, the study from r²SCAN's energies, in the same gap, has (0/−2) at 2.48 eV.", "At a charge of −2, it has 1 Si at 1.54 Å, and 2 O atoms have moved 0.8 to 0.9 Å away from it. At a charge of 0, it has 1 O at 1.44 Å and 1 Si at 1.73 Å, and one O atom has moved 0.7 Å away from it.", "At a charge of 0, HSE06 leaves a force of 1.3 eV/Å, net of any in the perfect cell, on an atom, so that state might gain up to some tenths of an eV by relaxing.", "No run was made at a positive charge, since the search stops where PBEsol shows no level of the defect's own for more holes, so such a state isn't ruled out.", "HSE06 often makes so wide a gap too narrow, by a few tenths of an eV or, in the widest, by over 2 eV, so levels may lie further from one edge or both than is given, and one just inside the true gap may be missed.", "The remaining notes are on the crystal's structure and ground state.", "The crystal lies 256 meV per atom above another structure of this formula, one from the Materials Project in space group C2/c."], "on_the_method": {"known_error": "This sort of defect wasn't checked systematically, but donors' levels deeper than 0.1 eV were 0.3 eV from measured ones on average, and anion vacancies' 0.5 eV."}}, "run_times": {"this_property": ["Our DFT code, r²SCAN single point (15 atoms, 4×4×4 k-mesh): 9 s on 4 vCPUs (AMD EPYC).", "Our DFT code, HSE06 single point with band energies (15 atoms, 36 k-points, bands at 1 k-point): 25 s on 16 vCPUs (AMD EPYC).", "Our DFT code, r²SCAN single point with band energies (15 atoms, 128 k-points, bands at 4 k-points): 8 s on 4 vCPUs (AMD EPYC).", "Our DFT code, r²SCAN DFPT Γ-point phonons, permittivity and Born charges with their ground state (15 atoms, 4×4×4 k-mesh, further k-points of its own for the field's response): 27 s on 16 vCPUs (AMD EPYC).", "pydefect, finite-size charge corrections, 18 runs: 2 to 4 s each on 4 vCPUs, summing to 46 s.", "Its runs, timed or not, include those on the perfect crystal, and the semilocal search for the defect's structures."]}}